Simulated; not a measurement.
{"material": "amorphous Ge₂₄Se₅₅Te₂₁", "nominal_atomic_percent": {"Ge": 24.0, "Se": 55.0, "Te": 21.0}, "how_its_cells_were_made": "A learned potential (a NEP) cooled 6 melts of about 100 atoms (starting temperature 1200 K) at 0.7 K/ps, under 0.3 GPa, and another, PET-MAD, annealed them. VASP, in r²SCAN+rVV10 without spin, then relaxed each glass's atoms and volume at 0 K. The melts were cooled under a load, which was chosen to bring six trial glasses near their measured densities. So fast a quench leaves more disorder than a real glass has, and the composition may really crystallise or unmix.", "cell": "Number 1 of 6. One cell's values scatter about the glass's.", "atoms_in_the_cell": {"Ge": 24, "Se": 55, "Te": 21}, "structure": {"method": "A learned potential's quench, last relaxed in r²SCAN+rVV10 by our DFT code.", "cubic_cell_side_angstrom": 14.774, "positions_angstrom": {"Ge": [[14.42, 3.35, 5.78], [2.23, 10.34, 7.92], [8.02, 8.82, 5.9], [3.8, 1.82, 8.96], [7.66, 10.62, 8.79], [8.48, 0.57, 13.16], [8.72, 13.98, 4.52], [13.58, 3.76, 13.98], [13.76, 12.8, 14.06], [8.5, 12.51, 10.94], [8.71, 7.13, 9.0], [10.08, 12.19, 14.19], [3.08, 8.02, 10.64], [3.23, 4.43, 6.26], [10.98, 1.96, 5.32], [7.07, 5.31, 6.35], [13.24, 0.48, 7.71], [14.39, 12.48, 8.45], [4.74, 7.11, 13.14], [4.73, 0.33, 12.05], [2.03, 13.31, 13.5], [10.91, 3.21, 12.72], [5.44, 0.26, 5.6], [9.28, 11.24, 3.14]], "Se": [[5.82, 1.29, 10.15], [14.56, 4.23, 1.33], [10.34, 10.53, 1.12], [14.05, 2.68, 8.04], [1.99, 1.1, 10.35], [6.26, 0.13, 13.89], [12.69, 13.38, 1.33], [7.75, 4.98, 8.59], [9.85, 11.33, 9.38], [3.82, 12.86, 11.99], [7.53, 14.47, 6.56], [10.5, 4.07, 6.32], [13.77, 5.64, 5.86], [1.82, 3.12, 0.98], [11.02, 3.07, 10.32], [9.88, 8.08, 7.16], [7.14, 10.91, 6.51], [11.97, 11.87, 12.76], [2.91, 1.82, 12.4], [6.4, 12.29, 9.87], [10.97, 0.37, 7.08], [1.64, 11.97, 9.53], [7.46, 12.73, 2.91], [11.71, 5.23, 13.67], [8.9, 4.96, 4.8], [8.2, 11.41, 13.0], [0.07, 13.92, 6.57], [4.38, 6.06, 11.05], [0.83, 11.28, 14.02], [13.14, 2.03, 4.26], [4.42, 13.66, 3.99], [3.7, 9.19, 12.65], [8.62, 2.92, 13.23], [7.04, 8.59, 9.84], [12.36, 1.71, 13.87], [3.06, 11.68, 6.15], [0.41, 4.05, 12.27], [10.47, 12.37, 4.85], [5.43, 3.8, 5.48], [13.93, 8.67, 0.98], [7.11, 7.05, 13.37], [3.24, 4.14, 8.61], [9.78, 14.43, 0.16], [13.1, 14.01, 9.73], [0.52, 6.53, 4.27], [5.37, 9.4, 1.28], [8.78, 8.92, 3.66], [4.03, 9.08, 8.71], [0.13, 14.6, 12.97], [6.11, 7.45, 6.07], [9.24, 14.75, 11.01], [3.61, 0.39, 7.09], [13.12, 10.53, 8.06], [1.84, 2.97, 4.95], [9.54, 1.26, 3.58]], "Te": [[5.43, 1.29, 3.23], [2.59, 10.77, 2.13], [3.7, 5.66, 0.27], [0.49, 7.63, 10.46], [7.23, 3.75, 1.63], [7.39, 7.97, 0.97], [0.18, 8.82, 7.34], [1.65, 8.21, 1.52], [10.4, 6.99, 10.92], [14.02, 13.16, 3.48], [14.59, 10.57, 4.1], [6.35, 5.96, 2.81], [5.19, 3.52, 14.38], [12.47, 7.47, 2.61], [0.64, 6.5, 12.97], [2.61, 6.94, 5.73], [12.15, 5.27, 9.76], [12.19, 9.38, 4.67], [1.21, 0.8, 2.06], [3.22, 14.23, 0.85], [4.19, 10.23, 4.33]]}}, "density": {"method": "The volume that VASP's r²SCAN+rVV10 gave after the learned potential's quench.", "known_error": "It was about 4% under the measured density in 32 chalcogenide glasses and films.", "g_per_cm3": 4.51}, "thermal_conductivity": {"method": "Calculated by the harmonic theory of Allen and Feldman, in r²SCAN+rVV10 without spin, by our plane-wave PAW DFT code. That relaxed the cell's atoms again at its volume, to 0.003 eV/Å, and found its force constants by perturbation theory, at 300 eV and Γ. They were interpolated to 4×4×4 wavevectors, with the long-ranged forces of the Born charges. A mode's diffusivity sums its couplings to the others by the heat flux, and we gave that sum's delta function a Gaussian's standard deviation of 0.35 meV, which is four spacings of the lower half of the modes. The modes have Bose–Einstein statistics, and the structure is frozen at every temperature. Anharmonicity, the long free paths of sound waves, any electrons' heat and a film's interfaces are left out.", "known_error": "It usually reads low, and it failed its check on changes. For about 35 chalcogenide glasses and films at room temperature, it gave a median of about 0.75 of the measured value, and 0.6 to 1.15 for eight in ten. Most bulk selenides read about 0.7, as did Ge₂Sb₂Te₅, the best-measured film, while one laboratory's films and two Te-rich glasses mostly read high. It followed the changes among bulk Ge–Ga–Se glasses, but among like tellurides it did worse than assuming none. Other temperatures are unchecked, and many such glasses soften or crystallise below 600 K.", "at_300_k_w_per_m_k": 0.138, "along_x_y_and_z_at_300_k_w_per_m_k": [0.142, 0.136, 0.136], "by_temperature_w_per_m_k": {"100 K": 0.124, "150 K": 0.132, "200 K": 0.135, "250 K": 0.137, "300 K": 0.138, "400 K": 0.139, "500 K": 0.14, "600 K": 0.14}}, "dielectric_response": {"method": "Perturbation theory in r²SCAN+rVV10 by our DFT code, on one shifted k-point, with the ions' part from the harmonic modes at Γ. One soft mode can dominate that part in a cell.", "known_error": "These weren't checked against measurements, and defect levels in a quenched cell's gap can inflate them. In 99 chalcogenide cells the electronic constant was a median 6% above that of a method in VASP, and the static one 9%.", "electronic_dielectric_constant": 7.95, "static_dielectric_constant": 11.1, "mean_born_charges_e": {"Ge": 2.51, "Se": -1.14, "Te": 0.13}}, "run_times": ["r²SCAN+rVV10 relaxation, perturbation theory with a field and Allen–Feldman sums in our DFT code (100 atoms): 1,227 s on 16 vCPUs (AMD EPYC)."]}